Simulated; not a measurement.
{"formula": "ZnSc2S4", "space_group": "Fd-3m", "property": "point defect", "of": {"defect": "Sc vacancy"}, "method": {"name": "HSE06 supercell at one k-point, with the atoms held where r²SCAN left them after a search in PBEsol, and corrected for its size", "program": "VASP 6.6.1, with our DFT code for the band gap and the permittivities, and pydefect 0.10.1 for the correction", "known_error": "This sort of defect wasn't checked systematically, but donors' levels deeper than 0.1 eV were 0.3 eV from measured ones on average, and anion vacancies' 0.5 eV."}, "notes": ["VASP then ran HSE06 on six of the defect's structures and on the perfect cell, with the atoms held. Those are the states that were stable in r²SCAN or might become so, and the hybrid hasn't tested any other charge. The valence-band top is the perfect cell's highest level, moved by r²SCAN's step from its k-point to the true top, and the gap of 1.6 eV is HSE06's by our DFT code."], "caution": "Some of these results are doubtful; see the notes after them.", "values": {"host_band_gap_eV": 1.57, "stable_charges": null, "transition_levels": [{"charges": "+3/+1", "above_valence_band_eV": null, "below_conduction_band_eV": null}, {"charges": "+1/-1", "above_valence_band_eV": null, "below_conduction_band_eV": null}, {"charges": "-1/-3", "above_valence_band_eV": null, "below_conduction_band_eV": null}]}, "structure": {"origin_choice": 2, "cell": {"a": 10.491}, "sites": [["Zn", "8a", 0.125, 0.125, 0.125], ["Sc", "16d", 0.5, 0.5, 0.5], ["S", "32e", 0.2545, 0.2545, 0.2545]], "relaxed_in": "r²SCAN", "starting_structure": "a calculated one from the Materials Project"}, "ground_state": {"method": "r²SCAN", "program": "our DFT code", "energy_above_hull_meV_per_atom": 3, "magnetic_order": "none"}, "notes_on_the_results": {"notes": ["Charges from +3 to −3 were calculated, in a supercell of 56 atoms whose images lie 10.5 Å apart. There, at one mean-value k-point, away from Γ, VASP relaxed 43 defect structures with PBEsol, and then, with r²SCAN, the best at each charge that the defect held. A relaxation stops, often at its first step in the second functional, once it is predicted to gain under 4 meV more in the first or 8 meV in the second, and that gain is counted. One that runs out of steps may have up to 50 meV left. The size correction (after Kumagai and Oba) uses a static permittivity of 15.4.", "As the Fermi level rises through the gap, the defect's charge seems to go from +3 to +1, then −1, then −3. (+3/+1) isn't settled, and came out 0.28 eV above the valence-band top and 1.29 eV below the conduction-band bottom. It takes more than one electron at once (negative U), and there the charge +2 lies 0.12 eV higher. (+1/−1) isn't settled, and came out 1.10 eV above the valence-band top and 0.47 eV below the conduction-band bottom. It takes more than one electron at once (negative U), and there the charge 0 lies 0.45 eV higher by a hydrogen-like estimate. (−1/−3) isn't settled: at a charge of −2, its hole might trap itself in so polar a crystal, and no distortion that would trap it was calculated. Whatever that state's energy, the charges −1 and −3 cross 1.13 eV above the valence-band top and 0.44 eV below the conduction-band bottom. The charge of −1 may not be stable at all, since the state at a charge of −2 may lie lower.", "Counting from the valence-band top, the study from r²SCAN's energies, in the same gap, has (+3/+1) at 0.21 eV; (+1/−3) unsettled at 0.98 eV.", "At a charge of −3, its 6 nearest S (at first 2.58 Å away) move about 0.05 Å outwards. At a charge of −1, its 6 nearest S (at first 2.58 Å away) move by up to 0.1 Å outwards and 0.4 Å inwards, and two S have formed a bond of 2.10 Å. At a charge of +1, one S atom nearby moves 2.2 Å, into the empty site, and then has 2 S at 2.09 Å. At a charge of +3, one S atom nearby moves 2.9 Å, into the empty site, and then has 3 S at 2.10 to 2.19 Å.", "At a charge of −1 or above, the vacancy's holes can bond the anions around it in many ways. So further starting structures brought those anions together, or moved one towards the empty site. The most promising new structures, if any, were also relaxed in r²SCAN, and count where it finds them clearly lower. A still lower one isn't ruled out. That near the valence-band top, and at so high a charge, (+3/+1) may not lie in the gap at all, given the error of the correction for the cell's size.", "At a charge of +3 it has in effect become S on Sc's site beside a vacancy of S. No barrier to that change was calculated, so a plain vacancy may persist, with other levels. Only the nearest neighbours are listed, so longer bonds may be left out.", "The study in r²SCAN has these doubts, which the hybrid hasn't tested. With the Fermi level at the conduction-band bottom, Zn on Sc's site and a distant vacancy of Zn together cost 0.9 eV less, so there this vacancy may turn into such a pair.", "The remaining notes are on the crystal's structure and ground state.", "Learned potentials relaxed some other structures of this formula and put them higher, and DFT didn't calculate them, so one may still be lower.", "At its size, the gap in r²SCAN is typically 20 to 40% too narrow, by our tests, and can be under half the real one."]}, "run_times": {"this_property": ["Our DFT code, r²SCAN single point (14 atoms, 3×3×3 k-mesh): 7 s on 4 vCPUs (AMD EPYC).", "Our DFT code, HSE06 single point (14 atoms, 4×4×4 k-mesh): 33 s on 16 vCPUs (AMD EPYC).", "Our DFT code, r²SCAN single point with band energies (14 atoms, 4×4×4 k-mesh, bands at 4 k-points): 10 s on 4 vCPUs (AMD EPYC).", "Our DFT code, r²SCAN DFPT Γ-point phonons, permittivity and Born charges with their ground state (14 atoms, 5×5×5 k-mesh, further k-points of its own for the field's response): 49 s on 16 vCPUs (AMD EPYC).", "pydefect, finite-size charge corrections, 50 runs: 1 to 4 s each on 4 vCPUs, summing to 1.8 min.", "Its runs, timed or not, include those on the perfect crystal, and the semilocal search for the defect's structures."]}}